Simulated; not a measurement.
{"formula": "Li2MgIr", "space_group": "P-43m", "property": "optical response and colour of a metal", "method": {"name": "r²SCAN", "program": "dft", "known_error": "In our tests on 21 metals, its reflectance near 633 nm missed the measured one by 4 percentage points in the median, but by 19 to 28 in copper, TiN and AuAl₂, and in an earlier test by 38 in VN."}, "notes": ["The spectrum is that of independent particles, without local fields or spin–orbit coupling. The free electrons' damping isn't calculated, but taken as 0.1 eV. The transitions between bands are smeared by 0.1 eV, and their lifetimes, which would smooth peaks and dips, are left out.", "A reflectance is a flat surface's at normal incidence, and the colour is that of its mirror reflection in daylight. They and ε are means over polarisations. The film is free-standing and has that mean ε, and the sunlight is AM1.5G. The sphere is far smaller than the wavelength, and a value for a range is a mean over photon energy.", "The lowest plasmon is taken as the first energy at which ε₁ rises through zero with an ε₂ under 2, or under 5 if that zero is sharp. The strongest peak of energy loss can lie far higher."], "structure": {"cell": {"a": 6.151}, "sites": [["Li", "1a", 0, 0, 0], ["Li", "3d", 0.5, 0, 0], ["Li", "4e", 0.2308, 0.2308, 0.2308], ["Mg", "1b", 0.5, 0.5, 0.5], ["Mg", "3c", 0, 0.5, 0.5], ["Ir", "4e", 0.7526, 0.7526, 0.7526]], "relaxed_in": "r²SCAN", "starting_structure": "a calculated one from the Materials Project"}, "values": {"unscreened_plasma_energy_of_free_electrons_eV": 5.25, "lowest_plasmon_eV": 6.7, "interband_onset_eV": null, "reflectance_percent": {"450 nm": 61, "550 nm": 64, "633 nm": 68, "650 nm": 68}, "permittivity_at_633_nm": {"ε1": -12, "ε2": 19}, "interband_ε2": {"0.5 eV": 14, "0.75 eV": 19, "1 eV": 37, "1.25 eV": 42, "1.5 eV": 31, "2 eV": 17, "3 eV": 8.8, "5 eV": 2.3}, "plasmonic_quality_−ε1/ε2_at_633_nm": 0.66, "colour_CIELAB": {"L*": 84, "a*": 2, "b*": 4, "C*": 4}, "sunlight_absorbed_by_an_opaque_piece_percent": 34, "daylight_through_a_10_nm_film_percent": 27, "absorption_of_a_small_sphere_in_water_um2_per_um3": {"400 to 700 nm": 19, "700 to 1350 nm": 4.1}, "mean_interband_ε2_from_800_to_2500_nm": 31}, "ground_state": {"method": "r²SCAN", "program": "dft", "energy_above_hull_meV_per_atom": 122, "magnetic_order": "none"}, "notes_on_the_results": {"notes": ["The mean ε₁ first rises through zero at 0.84 eV, but with an ε₂ of 30 that is too damped to count as a plasmon. The lowest zero that is sharp, or has little loss, is the plasmon at 6.70 eV.", "Up to 8 eV, the mean ε₂ of the transitions between bands has a local peak of 43 at 1.2 eV. It is already over 1 at 0.3 eV, the lowest energy that is looked at, so no onset is given. A clear window, in which it stays under 1 just above the plasmon, is looked for only where the plasmon lies under 5 eV.", "The absorption of a small sphere of it in water has no strong, clear peak between 0.5 and 5 eV, but rises to 229 μm² per μm³ by 5 eV. The sphere's plasmon needs ε₁ near −3.5 and a small ε₂."]}, "run_times": {"this_property": ["r²SCAN single point with independent-particle optics (16 atoms, 256 k-points, 92 empty bands): 8.2 min on 4 vCPUs (AMD EPYC)."]}}